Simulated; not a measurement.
{"formula": "NbPtAu", "space_group": "Cmcm", "property": "Mössbauer parameters", "of": {"nucleus": "197Au"}, "method": {"name": "r²SCAN", "program": "dft", "known_error": "Those of linear gold(I) were 11 to 38% too small, and those of square-planar gold(III) up to 1.9 mm/s off, most of all where the measured one is near zero."}, "notes": ["Spin–orbit coupling is left out, which can move the gradients at and beside Pt and Au. In our tests it moved some heavy elements' by next to nothing, and Bi's in Bi₂Se₃ by over half.", "Where the asymmetry is near 1, the signs and Vzz's axis say little."], "values": {"sites": {"Au": {"isomer_shift_mm_per_s": null, "quadrupole_splitting_mm_per_s": -0.42, "Vzz_1e21_V_per_m2": -3.54, "asymmetry": 0.9, "Vzz_axis": "along c"}}}, "structure": {"cell": {"a": 2.833, "b": 15.415, "c": 4.593}, "sites": [["Nb", "4c", 0, 0.0548, 0.25], ["Pt", "4c", 0, 0.3953, 0.25], ["Au", "4c", 0, 0.7184, 0.25]], "relaxed_in": "r²SCAN", "starting_structure": "a calculated one from the Alexandria database"}, "ground_state": {"method": "r²SCAN", "program": "dft", "energy_above_hull_meV_per_atom": 96, "magnetic_order": "none"}, "notes_on_the_results": {"notes": ["The parameters are for atoms at rest. Velocities are for the γ ray of 77.3 keV. The splitting has the sign of eQVzz, for the ground level's tabulated quadrupole moment Q of +547 mb (Stone, IAEA, INDC(NDS)-0833, 2021).", "At Au the isomer shift comes out as +1.35 mm/s.", "At Au, a coarser mesh of k-points changes the quadrupole splitting by 0.03 mm/s.", "By Löwdin's projections in the DFT code, Au's d orbitals hold 9.67 electrons, and dxy + dx²−y² − (dxz + dyz)/2 − dz² is −0.01, with z along the axis of Vzz. These counts move charge from anions to cations, so they compare only between sites with like neighbours, and to about 0.03 electron. A positive imbalance makes Vzz more positive, but uneven p orbitals, which aren't counted, often outweigh it.", "The isomer shift is against a source in Pt, from the density at the nucleus by a straight line that is fitted to the measured shifts of 12 sites. It misses those by nearly a fifth of their range, so the shift isn't given as a value.", "The remaining notes are on the crystal's structure and ground state.", "The crystal lies 96 meV per atom above another structure of this formula, one from our own calculations in space group C2/m."]}, "run_times": {"this_property": ["r²SCAN single point with electric field gradients (6 atoms, 4,160 k-points): 63 s on 4 vCPUs (Intel Xeon).", "r²SCAN single point with electric field gradients on a coarser k-mesh as a check (6 atoms, 1,800 k-points): 40 s on 4 vCPUs (Intel Xeon).", "r²SCAN single point (6 atoms, 972 k-points): 51 s on 4 vCPUs (Intel Xeon).", "Together these used 10 vCPU-minutes."]}}